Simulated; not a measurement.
{"formula": "CoF2", "space_group": "Pnma", "property": "magnetic ground state among collinear orders", "method": {"name": "r²SCAN+U (U = 2.3 eV on Co)", "program": "dft", "known_error": "On oxides and halides with a U in our tests, it told rightly whether a magnet has a net moment or is an antiferromagnet in 158 of 184, missed measured ordered moments by 0.3 μB on average, and gave an order to 10 of 11 that really have none. Its competing phases and elements may have used any of our builds. Put on one zero, their energies agreed within 0.13 meV per atom in nine of ten, but about one magnetic run in fifty ended in another state."}, "notes": ["The moments are spins alone, and a site's is that within a sphere whose radius is about 0.4 of its atom's shortest bond.", "A label such as F2 counts that element's sites, in the structure's order.", "In our tests on five chlorides and bromides, the gap in r²SCAN with a U was up to 1.5 eV too narrow. We have tested no fluoride, whose gap may be several eV too narrow."], "caution": "Some of these results are doubtful; see the notes after them.", "structure": {"cell": {"a": 9.873, "b": 3.186, "c": 4.593}, "sites": [["Co", "4c", 0.1308, 0.25, 0.0967], ["F", "4c", 0.2586, 0.25, 0.4391], ["F", "4c", 0.486, 0.25, 0.7254]], "relaxed_in": "r²SCAN+U (U = 2.3 eV on Co)", "starting_structure": "a calculated one from the Alexandria database"}, "values": {"magnetic_order": "antiferromagnetic", "kind_of_order_is_decided_in_this_method": true, "net_moment_μB_per_formula_unit": 0.0, "site_moments_μB": {"Co": [2.63, -2.63], "F2": [0.08, -0.08]}, "list_of_orders": [{"order": "the ground state's order (spins opposed in none of the Co–Co pairs at 3.16 Å, all at 3.65 Å and all at 5.13 Å)", "energy_meV_per_magnetic_atom": -7.1}, {"order": "spins opposed in all of the Co–Co pairs at 3.16 Å, all at 3.65 Å and none at 5.13 Å", "energy_meV_per_magnetic_atom": -6.2}, {"order": "spins opposed in none of the Co–Co pairs at 3.16 Å, half at 3.65 Å and half at 5.13 Å", "energy_meV_per_magnetic_atom": -3.8}, {"order": "spins opposed in half of the Co–Co pairs at 3.16 Å, half at 3.65 Å and none at 5.13 Å", "energy_meV_per_magnetic_atom": -3.5}, {"order": "parallel spins", "energy_meV_per_magnetic_atom": 0}]}, "ground_state": {"method": "r²SCAN+U", "program": "dft", "energy_above_hull_meV_per_atom": 42}, "notes_on_the_results": {"notes": ["By their coarse meshes of k-points, the list's energies can be several meV off.", "The crystal's relaxation moved far from the starting structure.", "The crystal lies 42 meV per atom above another structure of this formula, a measured one (COD 2103614) in space group P4_2/mnm.", "Spins are parallel out to 3.19 Å, and opposed in all of the Co–Co pairs at 3.65 Å and in none at 4.59 Å. The spins form (100) layers 2.4 to 2.6 Å apart, two up and two down.", "This is the lowest state found from 14 collinear starts. The list's distances and energies, per Co, are from rougher runs with fewer k-points, on the structure relaxed from parallel spins. With the two compared states relaxed and with the full k-points, this state lies 7.2 meV per Co below parallel spins. The list leaves out further states, from −3.5 up.", "The electrons with a U may settle in several states, and this is the lowest that a search found in this cell."]}}